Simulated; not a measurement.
{"step": "C2H2* → 2 CH*", "face": "ZrSi₂(021)", "about": "Part of a network of reactions for the thermal atomic layer deposition of ZrSi2 on itself. The slab was cut from the crystal at rev-vdW-DF2's lattice (a = 3.698, b = 14.789, c = 3.674 Å), and is 8.9 Å thick, with its lowest 56% of atoms held and Si outermost. In rev-vdW-DF2 it had the lowest surface energy, by only 2.8%, of 36 endings of 9 low-index faces that aren't polar, each in its smallest cell, at chemical potentials midway between those of the film's equilibria with its two neighbouring solids. In rev-vdW-DF2's tests of this slab with Cl, CO and an adatom, a finer k-mesh than the energies' moved an energy of adsorption by up to 0.02 eV (1.3%), a wider cell (where the site was the same) by 0.03 eV (2.3%), and more held layers by 0.10 eV (7.1%), where the percentages are of those energies' mean size. By rev-vdW-DF2's static energies this ending would take up more Si even at the film's Si-poor limit, so a lone fragment here binds to a face that would probably be partly covered.", "method": "Plane-wave PAW DFT in our DFT code. rev-vdW-DF2 made the structures and vibrations, from starts that learned potentials proposed, and r²SCAN+rVV10, optB88-vdW and RPBE are single points on those structures. optB88-vdW is close kin to rev-vdW-DF2, so their agreement shows little, and RPBE has no dispersion, so it binds large fragments too weakly. A star marks what is adsorbed. Each fragment is alone in its cell on a clean face, where a film that grows is crowded and rough. Energies are electronic, with no zero-point energy unless they say so. The slab is Zr18Si36, with its lowest 30 atoms held, in a cell of 0.92 nm² by 25 Å, with a dipole correction. Its k-mesh is 2×2 shifted for structures and 3×3 for energies, which are extrapolated from a Gaussian smearing of 0.2 eV. Each energy had a search for lower electronic states. rev-vdW-DF2's also tested for a magnet, and the other methods have spin only where it found one. Wavenumbers are with the slab held still, so by the reduced mass the stretch of a bond to one of its atoms is too low, by up to about half where that atom is much the lighter. Reactants and products are each at their lowest found, and apart, from runs that aren't among those timed here. Free molecules and solids were relaxed in rev-vdW-DF2 too, in cells and meshes of their own, and each method has one cutoff for them and the slab. Atoms count as bonded within 1.22 times the sum of their covalent radii plus 0.1 Å, and hollows of different stacking aren't told apart.", "search": "The learned potential PET-MAD began 18 scans and 40 guesses with the bonds half made, and refined the lowest, which it also tried at 24 other places. Another learned potential climbed from 32 copies of the lowest tops. DFT tried 2 of the lowest paths, and a lower one may exist. Moves between sites and conformers are taken to be faster than the step. One calculator jumped between all these structures, which is the likely cause of any warning on its trajectory's energy.", "known_errors": ["Against 15 barriers of small molecules on Ru, Rh, Ir and NiAl, derived from measurements (three are those of functionals that match molecular beams, one of them RPBE), the mean absolute error was 0.41 eV (46% of the mean size) in rev-vdW-DF2, 0.50 (55%) in r²SCAN+rVV10, 0.35 (39%) in optB88-vdW and 0.16 (18%) in RPBE. On average rev-vdW-DF2 put the 7 from the gas 0.56 eV (77%) too low, the 5 splittings on the surface 0.29 eV (31%) too low and the 3 recombinations 0.28 eV (22%) too high. In rev-vdW-DF2, 29 differences between them of over 0.2 eV (0.87 on average) were 58% off, and 86% had the right sign. So rev-vdW-DF2 missed our pass mark (0.2 eV and 25%, with differences under 50% off and 85% right in sign). RPBE met it. Trends between faces are barely tested. No measured case had a halogen, a precursor or a large ligand, or was on Mo or a silicide.", "A random 162 steps were searched again on PET-MAD alone, about three times as hard and from another seed. In rev-vdW-DF2 its top was over 0.1 eV lower (about 14% of a typical barrier) in 24, and that much higher in 11. Only 10 of the lower ones were converged saddles that lead to the products, and those were at most 0.5 eV lower.", "As a test of the program alone, VASP made r²SCAN+rVV10 single points on the same structures for 1099 steps of smaller fragments without spin. Its barriers differed from our DFT code's by a mean 0.004 eV (0.6% of their mean size), and by at most 0.03."], "outcome": "The top is a saddle that was converged on DFT's forces, with a negative curvature along its mode. DFT relaxations from its two sides gave the structures before and after it. Those could stop at 0.05 eV/Å, so either may be a shelf and no true minimum.", "top_above_the_reactants_eV": {"rev-vdW-DF2": 1.18, "r²SCAN+rVV10": 1.35, "optB88-vdW": 1.17, "RPBE": 1.31, "range": "0.18 eV, 14% of their mean size (0.18 eV without RPBE)"}, "top_above_the_free_molecule_eV": {"rev-vdW-DF2": -1.36, "r²SCAN+rVV10": -1.41, "optB88-vdW": -1.29, "RPBE": -0.59, "range": "0.82 eV, 71% of their mean size (0.12 eV without RPBE)", "signs": "agree"}, "reaction_energy_eV": {"rev-vdW-DF2": -0.59, "r²SCAN+rVV10": -0.7, "optB88-vdW": -0.56, "RPBE": -0.53, "range": "0.17 eV, 29% of their mean size (0.14 eV without RPBE)", "signs": "agree"}, "rates": {"about": "By transition-state theory, at kT/h over the highest in free energy of the top and the two sides, with no tunnelling, diffusion or count of equivalent paths. Where two fragments meet, a constant is per site, and is to be multiplied by both coverages. The adsorbate's atoms vibrate harmonically on a rigid slab, with imaginary modes and those under 50 cm⁻¹ raised to that, which understates the entropy of what is loosely bound.", "°C": [200, 300, 400], "forward": {"rev-vdW-DF2_zero_point_change_to_the_top_eV": -0.11, "rev-vdW-DF2_prefactor_over_the_top_at_300_°C_per_s": "9.9e+12", "log10_rate_constant_per_s": {"rev-vdW-DF2": [1.5, 3.6, 5.1], "r²SCAN+rVV10": [-0.3, 2.1, 3.8], "optB88-vdW": [1.6, 3.7, 5.1], "RPBE": [0.1, 2.4, 4.1], "range": [1.9, 1.6, 1.3], "range_without_RPBE": [1.9, 1.6, 1.3]}}, "backward": {"rev-vdW-DF2_zero_point_change_to_the_top_eV": -0.02, "rev-vdW-DF2_prefactor_over_the_top_at_300_°C_per_s": "6.5e+12", "log10_rate_constant_per_s": {"rev-vdW-DF2": [-5.9, -2.6, -0.3], "r²SCAN+rVV10": [-8.8, -5.0, -2.3], "optB88-vdW": [-5.5, -2.3, 0.0], "RPBE": [-6.7, -3.2, -0.8], "range": [3.3, 2.7, 2.3], "range_without_RPBE": [3.3, 2.7, 2.3]}}, "from_the_gas": {"about": "Of an ideal gas that is trapped at every collision, and then either leaves or takes this step, on 15 sites a nm².", "collisions_per_site_and_s_at_10_Pa": [16000.0, 14000.0, 13000.0], "log10_chance_per_collision": {"rev-vdW-DF2": [0.0, 0.0, 0.0], "r²SCAN+rVV10": [0.0, 0.0, 0.0], "optB88-vdW": [0.0, 0.0, 0.0], "RPBE": [0.0, 0.0, -0.1], "range": [0.0, 0.0, 0.1], "range_without_RPBE": [0.0, 0.0, 0.0]}}}, "in_rev-vdW-DF2": {"apart": {"C2H2*": "C to 1 Si and 1 Zr (×2)", "CH*": "C to 2 Si and 2 Zr"}, "along_the_path": {"before": {"eV_against_the_top_on_the_structures_mesh": -0.31, "parting_C1–C3_Å": 1.58, "bonded": "C to 2 Si and 2 Zr; C to 1 Si and 1 Zr"}, "top": {"eV_against_the_top_on_the_structures_mesh": 0.0, "parting_C1–C3_Å": 2.15, "bonded": "C to 2 Si and 2 Zr; C to 1 Si and 2 Zr"}, "after": {"eV_against_the_top_on_the_structures_mesh": -0.41, "parting_C1–C3_Å": 2.84, "bonded": "C to 2 Si and 2 Zr; C to 1 Si and 2 Zr"}}, "at_the_top": {"bonds_to_the_slab_Å": {"C1–Si(s)": [1.97, 1.99], "C1–Zr(s)": [2.46, 2.49], "C3–Si(s)": [1.88], "C3–Zr(s)": [2.28, 2.5]}, "own_bonds_Å": {"C1–H2": 1.1, "C3–H4": 1.1}, "bader_charge_e": -2.54, "bader_charges_e": {"C1": -1.45, "H2": 0.07, "C3": -1.23, "H4": 0.06}, "work_function_eV": {"clean": 4.95, "with_it": 4.52}, "d_band_centre_of_the_bonded_atoms_when_clean_eV": 1.3, "largest_move_of_a_slab_atom_Å": 0.44, "wavenumbers_cm-1": "320i 245 405 429 502 548 697 737 788 981 2995 3034", "structure_Å": "C1 0.00 0.00 0.53; H2 0.01 0.07 1.63; C3 0.38 -2.12 0.55; H4 0.67 -2.33 1.58; Zr(s) -1.32 1.06 -1.29; Zr(s) 1.61 -1.02 -1.03; Si(s) -1.31 -1.41 0.14; Si(s) 1.17 1.53 0.04; Zr(s) -0.36 -3.92 -1.03"}}, "notes": ["No barrier was sought between the gas and its adsorbed state."], "run_times": ["a search for a fragment's poses with the learned potential PET-MAD (58 atoms): 183 s on 16 vCPUs (Intel Xeon).", "a search for a step's saddles with the learned potential PET-MAD (58 atoms): 393 s on 16 vCPUs (AMD EPYC).", "rev-vdW-DF2 search for a saddle and its ends in our DFT code, with the learned potential PET-MAD choosing the steps (58 atoms): 250 s on 16 vCPUs (AMD EPYC).", "rev-vdW-DF2 relaxation of a slab in our DFT code (54 atoms): 18 s on 16 vCPUs (AMD EPYC).", "rev-vdW-DF2 single point on a slab in our DFT code, with a search for lower electronic states, 3 runs (54 to 58 atoms): 11 to 209 s each on 16 vCPUs (AMD EPYC, Intel Xeon).", "r²SCAN+rVV10 single point on a slab in our DFT code, with a search for lower electronic states, 2 runs (54 to 58 atoms): 58 to 105 s each on 16 vCPUs (AMD EPYC, Intel Xeon).", "optB88-vdW single point on a slab in our DFT code, with a search for lower electronic states, 2 runs (54 to 58 atoms): 22 to 50 s each on 16 vCPUs (AMD EPYC, Intel Xeon).", "RPBE single point on a slab in our DFT code, with a search for lower electronic states, 2 runs (54 to 58 atoms): 16 to 25 s each on 16 vCPUs (AMD EPYC).", "searches for saddles and their ends with a learned potential, and not DFT (58 atoms): 16 s on one shared H100.", "rev-vdW-DF2 force constants of an adsorbate by finite differences in our DFT code (58 atoms): 272 s on 16 vCPUs (AMD EPYC)."]}